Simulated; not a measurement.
{"formula": "TlIO3", "space_group": "R3m", "property": "orbital make-up of the electronic states", "method": {"name": "r²SCAN, with Löwdin's projections of the states", "program": "our DFT code", "known_error": "In our tests on 61 crystals, our DFT code and VASP agreed within 0.05 eV on a centre and 1 point on a share nine times in ten, but another choice of orbitals often changes a share by 10 to 60% of itself, and typically moves a centre by 0.1 eV, or by 0.3 for an early metal's d and 0.7 for a metal's p."}, "notes": ["Our DFT code projects the states on free atoms' orbitals, made orthogonal by Löwdin's method, and our own script averages over energy, so counts and shares are approximate.", "A shell's centre is the mean energy of the middle 80% of its filled states, over all its element's atoms, and its marks are the means around their 10% and 90% points. Its count includes its share of the bonds, so a formally empty shell has one too.", "What a shell has below the lowest energy that is counted, as in the 2s bands of N, O and F, is left out, so its count can be short.", "Energies are from the valence-band top, and states are counted down to −12 eV, or −17 for Tl 6s. A shell may have gaps between its marks, so its centre is a mean and needn't be a level. Weight in a distant band can pull a mark far out, and the centre too.", "The shares of the highest filled and the lowest empty state are means over any states that are degenerate with them. Those within 0.3 eV can differ, since a flatter band nearby can outweigh that state.", "The rest of the states lies in shells that aren't named, such as most elements' outer s, or in no orbital, as between the atoms.", "These states are calculated without spin–orbit coupling, which would split I 5p and Tl 6p.", "The remaining notes are on the crystal's structure and ground state.", "The gap in r²SCAN is typically 20 to 30% too narrow, by our tests.", "With spin–orbit coupling a gap in r²SCAN is usually too narrow, so it needn't be nearer the real one than the gap without."], "values": {"filled_shells": {"Tl 6s": {"electrons_per_atom": 1.9, "centre_eV": -2.69, "lower_mark_eV": -4.7, "upper_mark_eV": -0.5}, "Tl 6p": {"electrons_per_atom": 0.5, "centre_eV": -2.63, "lower_mark_eV": -5.7, "upper_mark_eV": -1.0}, "I 5p": {"electrons_per_atom": 2.2, "centre_eV": -5.05, "lower_mark_eV": -7.4, "upper_mark_eV": -2.1}, "O 2p": {"electrons_per_atom": 4.9, "centre_eV": -2.35, "lower_mark_eV": -5.7, "upper_mark_eV": -0.8}}, "shares_within_0.3_eV_of_the_valence_band_top_percent": {"O 2p": 65, "I 5p": 13, "Tl 6s": 6, "Tl 6p": 2, "the rest": 13}, "shares_within_0.3_eV_of_the_conduction_band_bottom_percent": {"I 5p": 55, "O 2p": 24, "Tl 6p": 7, "the rest": 14}, "shares_of_the_highest_filled_state_percent": {"O 2p": 51, "I 5p": 25, "Tl 6p": 7, "Tl 6s": 1, "the rest": 16}, "shares_of_the_lowest_empty_state_percent": {"I 5p": 57, "O 2p": 23, "Tl 6p": 7, "the rest": 14}}, "structure": {"cell": {"a": 6.311, "c": 8.069}, "sites": [["Tl", "3a", 0, 0, 0], ["I", "3a", 0, 0, 0.4894], ["O", "9b", 0.186, 0.814, 0.2609]], "relaxed_in": "r²SCAN", "starting_structure": "a calculated one from the Materials Project"}, "ground_state": {"method": "r²SCAN", "program": "our DFT code", "energy_above_hull_meV_per_atom": 0, "magnetic_order": "none"}, "run_times": {"this_property": ["Our DFT code, r²SCAN single point with density of states (5 atoms, 6×6×6 k-mesh, 12×12×12 k-mesh for the density of states): 16 s on 4 vCPUs (AMD EPYC)."]}}